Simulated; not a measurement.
{"formula": "MoRuP", "space_group": "Pnma", "property": "phonon spectrum", "method": {"name": "harmonic phonons by finite displacements in r²SCAN", "program": "The DFT code for the forces and phonopy 4.13 for the interpolation, with our own scripts for the force constants and sums", "known_error": "In our tests on crystals that r²SCAN makes magnetic metals, the highest optical frequency at Γ, without any longitudinal shift, was typically 4% from the measured one and at worst 19% (12 crystals), but it gave a stable ferromagnet (hcp Co) a large imaginary mode in two programs."}, "notes": ["The force constants are from frozen waves at 9 distinct wavevectors, on a superlattice that is at least 14 Å across.", "The electrons are smeared by 0.15 eV, which weakens any anomaly that comes from the Fermi surface.", "The sums over the modes are given whether or not the crystal survives to each temperature, and leave out anharmonicity, thermal expansion, the electrons' part and the spins' part.", "The k-points can move a metal's low modes far: in our tests a denser mesh raised one by half in one metal, and made a large imaginary one real in another.", "The spectrum is that of this magnetic state, and weak moments that the real metal lacks could hide an instability.", "An instability that the Fermi surface causes between the calculated wavevectors could be missed, as could a weak one to a uniform strain.", "The Debye temperature is that of a Debye spectrum with the same mean frequency, and can lie far from the usual one, which rests on the sound waves.", "The dispersion's lines are in the reciprocal axes of the conventional cell, and run from Γ up to the wave that doubles the primitive cell. A point with * is interpolated, which is least sure for the lowest branches, and can make a real mode imaginary.", "Wavevectors q are in the reciprocal axes of the conventional cell.", "The remaining notes are on the crystal's structure and ground state.", "The measured crystal that matches it was made under high pressure, and may be only metastable at normal pressure.", "r²SCAN can give a metal moments that are too large, or that the real one lacks, and can choose the wrong order."], "caution": "The crystal's structure or ground state is in some doubt; see the notes after the results.", "values": {"has_imaginary_modes": false, "highest_frequency_cm-1": 442, "optical_frequencies_at_gamma_cm-1": [125, 133, 141, 146, 154, 155, 159, 167, 167, 182, 195, 203, 208, 210, 212, 214, 216, 223, 231, 243, 249, 326, 339, 341, 342, 345, 353, 355, 358, 400, 409, 412, 442], "frequencies_at_zone_boundary_cm-1": {"q = (0, 0, 1/2)": [84, 84, 85, 85, 148, 148, 160, 160, 160, 160, 171, 171, 185, 185, 190, 190, 210, 210, 210, 210, 219, 219, 256, 256, 325, 325, 343, 343, 347, 347, 356, 356, 408, 408, 422, 422], "q = (1/2, 0, 0)": [93, 93, 97, 97, 137, 137, 146, 146, 148, 148, 176, 176, 180, 180, 197, 197, 209, 209, 215, 215, 222, 222, 247, 247, 326, 326, 342, 342, 346, 346, 351, 351, 403, 403, 435, 435], "q = (1/2, 0, 1/2)": [108, 108, 110, 110, 121, 121, 138, 138, 169, 169, 176, 176, 184, 184, 205, 205, 213, 213, 217, 217, 223, 223, 245, 245, 326, 326, 340, 340, 345, 345, 352, 352, 408, 408, 423, 423], "q = (0, 1/2, 0)": [121, 121, 135, 135, 138, 138, 154, 154, 157, 157, 171, 171, 189, 189, 190, 190, 201, 201, 209, 209, 236, 236, 255, 255, 326, 326, 343, 343, 355, 355, 360, 360, 409, 409, 414, 414], "q = (0, 1/2, 1/2)": [124, 124, 131, 131, 154, 154, 156, 156, 162, 162, 173, 173, 184, 184, 184, 184, 201, 201, 209, 209, 232, 232, 264, 264, 323, 323, 342, 342, 351, 351, 363, 363, 408, 408, 409, 409], "q = (1/2, 1/2, 0)": [125, 125, 125, 125, 149, 149, 149, 149, 162, 162, 162, 162, 175, 175, 175, 175, 208, 208, 208, 208, 249, 249, 249, 249, 335, 335, 335, 335, 360, 360, 360, 360, 412, 412, 412, 412], "q = (1/2, 1/2, 1/2)": [128, 128, 128, 128, 145, 145, 145, 145, 163, 163, 163, 163, 188, 188, 188, 188, 201, 201, 201, 201, 252, 252, 252, 252, 332, 332, 332, 332, 361, 361, 361, 361, 411, 411, 411, 411]}, "dispersion_cm-1": {"(ζ, 0, 0)": {"ζ = 0": [0, 0, 0, 125, 133, 141, 146, 154, 155, 159, 167, 167, 182, 195, 203, 208, 210, 212, 214, 216, 223, 231, 243, 249, 326, 339, 341, 342, 345, 353, 355, 358, 400, 409, 412, 442], "ζ = 1/4*": [51, 51, 82, 123, 126, 128, 148, 149, 153, 165, 170, 171, 178, 190, 193, 207, 211, 215, 215, 215, 219, 238, 240, 246, 324, 336, 339, 341, 345, 350, 352, 355, 401, 407, 422, 441], "ζ = 1/2": [93, 93, 97, 97, 137, 137, 146, 146, 148, 148, 176, 176, 180, 180, 197, 197, 209, 209, 215, 215, 222, 222, 247, 247, 326, 326, 342, 342, 346, 346, 351, 351, 403, 403, 435, 435]}, "(0, ζ, 0)": {"ζ = 0": [0, 0, 0, 125, 133, 141, 146, 154, 155, 159, 167, 167, 182, 195, 203, 208, 210, 212, 214, 216, 223, 231, 243, 249, 326, 339, 341, 342, 345, 353, 355, 358, 400, 409, 412, 442], "ζ = 1/4*": [74, 87, 121, 127, 133, 143, 149, 156, 160, 161, 161, 170, 172, 180, 198, 204, 206, 207, 208, 216, 222, 243, 245, 250, 326, 328, 345, 346, 351, 355, 357, 367, 400, 412, 412, 430], "ζ = 1/2": [121, 121, 135, 135, 138, 138, 154, 154, 157, 157, 171, 171, 189, 189, 190, 190, 201, 201, 209, 209, 236, 236, 255, 255, 326, 326, 343, 343, 355, 355, 360, 360, 409, 409, 414, 414]}, "(0, 0, ζ)": {"ζ = 0": [0, 0, 0, 125, 133, 141, 146, 154, 155, 159, 167, 167, 182, 195, 203, 208, 210, 212, 214, 216, 223, 231, 243, 249, 326, 339, 341, 342, 345, 353, 355, 358, 400, 409, 412, 442], "ζ = 1/4*": [43, 46, 85, 113, 115, 142, 155, 155, 162, 165, 169, 172, 182, 193, 198, 200, 209, 211, 213, 214, 218, 229, 244, 256, 325, 332, 340, 342, 345, 353, 354, 358, 405, 410, 411, 436], "ζ = 1/2": [84, 84, 85, 85, 148, 148, 160, 160, 160, 160, 171, 171, 185, 185, 190, 190, 210, 210, 210, 210, 219, 219, 256, 256, 325, 325, 343, 343, 347, 347, 356, 356, 408, 408, 422, 422]}}, "density_of_states": {"bin_width_cm-1": 25, "percent_of_modes": [0, 0, 1, 2, 6, 11, 12, 12, 13, 6, 3, 0, 1, 12, 10, 0, 10, 1]}, "mean_frequency_cm-1": 240, "mean_frequency_by_element_cm-1": {"Mo": 173, "Ru": 207, "P": 339}, "debye_temperature_of_the_mean_frequency_K": 460, "widest_gap_cm-1": 59, "branch_groups": [{"branches": 24, "range_cm-1": [0, 264], "kinetic_energy_percent": {"Mo": 48, "Ru": 45}}, {"branches": 8, "range_cm-1": [323, 368], "kinetic_energy_percent": {"P": 83, "Ru": 11}}, {"branches": 4, "range_cm-1": [400, 442], "kinetic_energy_percent": {"P": 88, "Ru": 11}}], "zero_point_energy_meV_per_atom": 44.6, "vibrational_free_energy_meV_per_atom": {"50 K": 44, "100 K": 43, "200 K": 31, "298 K": 9, "600 K": -98, "1000 K": -297}, "vibrational_entropy_J_per_K_mol_atoms": {"50 K": 1.2, "100 K": 6.1, "200 K": 16.8, "298 K": 25.1, "600 K": 41.4, "1000 K": 53.9}, "isochoric_heat_capacity_J_per_K_mol_atoms": {"50 K": 3.4, "100 K": 11.3, "200 K": 19.3, "298 K": 22.0, "600 K": 24.2, "1000 K": 24.7}, "isochoric_specific_heat_at_298_K_J_per_g_K": 0.29, "mean_on_site_force_constant_N_per_m": {"Mo": 185, "Ru": 287, "P": 221}, "rms_displacement_along_one_axis_at_298_K_Å": {"Mo": 0.059, "Ru": 0.053, "P": 0.06}, "rms_displacement_along_one_axis_at_0_K_Å": {"Mo": 0.033, "Ru": 0.03, "P": 0.042}, "rms_displacement_by_axis_at_298_K_Å": {"Mo": {"a": 0.06, "b": 0.062, "c": 0.056}, "Ru": {"a": 0.053, "b": 0.052, "c": 0.055}, "P": {"a": 0.062, "b": 0.06, "c": 0.059}}}, "structure": {"cell": {"a": 6.105, "b": 3.818, "c": 6.945}, "sites": [["Mo", "4c", 0.0264, 0.25, 0.1676], ["Ru", "4c", 0.1419, 0.25, 0.5673], ["P", "4c", 0.2605, 0.25, 0.8818]], "relaxed_in": "r²SCAN", "starting_structure": "a measured one from the Crystallography Open Database"}, "ground_state": {"method": "r²SCAN", "program": "dft", "energy_above_hull_meV_per_atom": 0, "magnetic_order": "antiferromagnetic"}, "notes_on_the_results": {"notes": ["The zone's boundary is listed only where a wave doubles the cell. The softest mode there has 46% of its kinetic energy on Mo, 42% on Ru and 12% on P, and moves the atoms mostly along a.", "The forces are those of its calculated antiferromagnetic order at 0 K.", "The remaining notes are on the crystal's structure and ground state.", "Learned potentials relaxed some other structures of this formula and put them higher, and DFT didn't calculate them, so one may still be lower."]}, "run_times": {"this_property": ["r²SCAN single point, 69 runs (spin-polarised): from 35 s (12 atoms, 720 k-points) to 9.0 min (48 atoms, 180 k-points) on 16 vCPUs, summing to 4.4 h.", "phonopy, phonon spectrum and thermal properties from given force constants (12 atoms): 1 s on 4 vCPUs (AMD EPYC).", "phonopy, phonon density of states from given force constants (12 atoms): 1 s on 4 vCPUs (AMD EPYC).", "phonopy, phonon dispersion from given force constants (12 atoms): 2 s on 4 vCPUs (AMD EPYC).", "Together these used 70 vCPU-hours."]}}